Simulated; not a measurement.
{"formula": "NaCa2MnCl8", "space_group": "P2/m", "property": "orbital make-up of the electronic states", "method": {"name": "r²SCAN+U+rVV10 (U = 1.7 eV on Mn), with Löwdin's projections of the states", "program": "our DFT code", "known_error": "In our tests on eleven compounds of Cr to Ni, VASP's U, which acts on other orbitals than our DFT code's, gave the d states 1 to 9 points more of the valence edge, in one made the lowest empty state another band's, and moved the d states' centre up by up to 0.4 eV and the anion's p down by up to 0.6 in the five where those were compared, while another choice of orbitals often changes a share by 10 to 60% of itself."}, "notes": ["Our DFT code projects the states on free atoms' orbitals, made orthogonal by Löwdin's method, and our own script averages over energy, so counts and shares are approximate.", "A shell's centre is the mean energy of the middle 80% of its filled states, over all its element's atoms, and its marks are the means around their 10% and 90% points. Its count includes its share of the bonds, so a formally empty shell has one too.", "Energies are from the valence-band top, and states are counted down to −12 eV, or −17 for Cl 3p. A shell may have gaps between its marks, so its centre is a mean and needn't be a level. Weight in a distant band can pull a mark far out, and the centre too.", "The U lowers the filled states of the shell that it acts on and raises the empty ones, so these figures depend on its size.", "The shares of the highest filled and the lowest empty state are means over any states that are degenerate with them. Those within 0.3 eV can differ, since a flatter band nearby can outweigh that state.", "The rest of the states lies in shells that aren't named, such as most elements' outer s, or in no orbital, as between the atoms. Most metals' empty p shells aren't projected on, so their neighbours' counts and shares take in part of that weight.", "The empty d shell of Ca is projected on for the shares, and not for the counts.", "The d shell of Ca is wide enough to take in part of the neighbours' states, so its weight in the filled states can be too high.", "The remaining notes are on the crystal's structure and ground state.", "In our tests on five chlorides and bromides, the gap in r²SCAN with a U was up to 1.5 eV too narrow.", "r²SCAN+U+rVV10 can choose the wrong magnetic order, or give one to a crystal that really has none."], "caution": "The crystal's structure or ground state is in some doubt; see the notes after the results.", "values": {"filled_shells": {"Mn 3d": {"electrons_per_atom": 5.0, "centre_eV": -3.51, "lower_mark_eV": -4.4, "upper_mark_eV": -1.2}, "Cl 3p": {"electrons_per_atom": 5.7, "centre_eV": -1.4, "lower_mark_eV": -3.0, "upper_mark_eV": -0.4}}, "shares_within_0.3_eV_of_the_valence_band_top_percent": {"Cl 3p": 90, "Mn 3d": 7, "Ca 3d": 2, "the rest": 1}, "shares_within_0.3_eV_of_the_conduction_band_bottom_percent": {"Cl 3p": 56, "Mn 3d": 39, "Ca 3d": 2, "the rest": 4}, "shares_of_the_highest_filled_state_percent": {"Cl 3p": 79, "Mn 3d": 18, "Ca 3d": 2, "the rest": 2}, "shares_of_the_lowest_empty_state_percent": {"Cl 3p": 56, "Mn 3d": 38, "Ca 3d": 2, "the rest": 4}}, "structure": {"cell": {"a": 5.941, "b": 7.94, "c": 6.427, "beta": 91.32}, "sites": [["Na", "1a", 0, 0, 0], ["Ca", "2l", 0.5, 0.2549, 0.5], ["Mn", "1b", 0, 0.5, 0], ["Cl", "2m", 0.2726, 0, 0.6697], ["Cl", "2n", 0.2441, 0.5, 0.6651], ["Cl", "4o", 0.2277, 0.2891, 0.1403]], "relaxed_in": "r²SCAN+U+rVV10 (U = 1.7 eV on Mn)", "starting_structure": "a calculated one from the Alexandria database"}, "ground_state": {"method": "r²SCAN+U+rVV10", "program": "our DFT code", "energy_above_hull_meV_per_atom": 40, "magnetic_order": "antiferromagnetic"}, "notes_on_the_results": {"notes": ["The remaining notes are on the crystal's structure and ground state.", "The electrons with a U may settle in several states, and this is the lowest that a search found in this cell."]}, "run_times": {"this_property": ["Our DFT code, r²SCAN+U+rVV10 single point with density of states, 2 runs (24 atoms, 60 k-points, 350-point k-mesh for the density of states, spin-polarised): 85 s to 2.1 min each on 16 vCPUs (Intel Xeon).", "Of these, the runs added for the analysis of the shells (methods run: r²SCAN+U+rVV10) used 23 vCPU-minutes.", "Of these, the runs added for the analysis of the band edges (methods run: r²SCAN+U+rVV10) used 34 vCPU-minutes.", "A calculation may also rest on runs that weren't added for it."]}}